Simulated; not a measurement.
{"formula": "La4MgGa2", "space_group": "R-3m", "property": "orbital make-up of the electronic states", "method": {"name": "r²SCAN, with Löwdin's projections of the states", "program": "our DFT code", "known_error": "In our tests on 61 crystals, our DFT code and VASP agreed within 0.05 eV on a centre and 1 point on a share nine times in ten, but another choice of orbitals often changes a share by 10 to 60% of itself, and typically moves a centre by 0.1 eV, or by 0.3 for an early metal's d and 0.7 for a metal's p."}, "notes": ["Our DFT code projects the states on free atoms' orbitals, made orthogonal by Löwdin's method, and our own script averages over energy, so counts and shares are approximate.", "A shell's centre is the mean energy of the middle 80% of its filled states, over all its element's atoms, and its marks are the means around their 10% and 90% points. Its count includes its share of the bonds, so a formally empty shell has one too.", "Energies are from the Fermi level, and states are counted down to −12 eV, or −17 for La 5d, Ga 4s and Ga 4p. A shell may have gaps between its marks, so its centre is a mean and needn't be a level. Weight in a distant band can pull a mark far out, and the centre too.", "Densities of states are of both spins, and are converged to about 5%, except beside narrow peaks and in dips. Those at the Fermi level are averaged over about 0.1 eV, so beside a steep edge they take in its tail.", "The rest of the states lies in shells that aren't named, such as most elements' outer s, or in no orbital, as between the atoms. Most metals' empty p shells aren't projected on, so their neighbours' counts and shares take in part of that weight.", "The d shell of La is wide enough to take in part of the neighbours' states, so its weight in the filled states and at the Fermi level can be too high.", "The f shell of La is empty in the free atom, so its count is mixed in from other states, and its weight in the filled states and at the Fermi level depends much on the projection."], "values": {"filled_shells": {"La 5d": {"electrons_per_atom": 2.3, "centre_eV": -1.33, "lower_mark_eV": -4.5, "upper_mark_eV": -0.2}, "La 4f": {"electrons_per_atom": 0.1, "centre_eV": -0.89, "lower_mark_eV": -2.7, "upper_mark_eV": -0.2}, "Ga 4s": {"electrons_per_atom": 1.2, "centre_eV": -5.84, "lower_mark_eV": -6.3, "upper_mark_eV": -4.9}, "Ga 4p": {"electrons_per_atom": 2.3, "centre_eV": -1.32, "lower_mark_eV": -2.6, "upper_mark_eV": -0.5}}, "states_at_the_fermi_level_per_eV_per_atom": 0.94, "mean_states_per_eV_per_atom_in_ranges_from_the_fermi_level": {"−1.5 to 0 eV": 0.98, "−0.3 to 0 eV": 0.83, "0 to 0.3 eV": 0.88, "0 to 1.5 eV": 1.12}, "shares_at_the_fermi_level_percent": {"La 5d": 77, "Ga 4p": 9, "La 4f": 5, "Ga 4s": 1, "the rest": 7}, "states_at_the_fermi_level_per_eV_per_atom_of_its_element": {"La 5d": 1.27, "La 4f": 0.087, "Ga 4s": 0.031, "Ga 4p": 0.31}}, "structure": {"cell": {"a": 5.312, "c": 25.687}, "sites": [["La", "6c", 0, 0, 0.1348], ["La", "6c", 0, 0, 0.3862], ["Mg", "3a", 0, 0, 0], ["Ga", "6c", 0, 0, 0.2578]], "relaxed_in": "r²SCAN", "starting_structure": "a calculated one from the Alexandria database"}, "ground_state": {"method": "r²SCAN", "program": "our DFT code", "energy_above_hull_meV_per_atom": 63, "magnetic_order": "none"}, "notes_on_the_results": {"notes": ["Within 1.5 eV of the Fermi level the density of states, per eV and atom and averaged over about 0.1 eV, is highest (2.00) at +1.10 eV. Within 1.5 eV of the Fermi level it is lowest (0.65) at −0.35 eV."]}, "run_times": {"this_property": ["Our DFT code, r²SCAN single point with density of states (7 atoms, 8×8×8 k-mesh, 15×15×15 k-mesh for the density of states): 28 s on 16 vCPUs (AMD EPYC)."]}}